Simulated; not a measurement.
{"material": "MoSi₂ on AlGaSb₂(110)", "family": "semiconductors under one contact", "design": {"semiconductor": "AlGaSb2", "face": "(110)", "contact": "MoSi2"}, "name": "MoSi₂ on AlGaSb₂(110)", "semiconductor": "AlGaSb2", "semiconductor_face": "(110)", "contact": "MoSi2", "contact_structure": "MoSi₂ type", "contact_space_group": "I4/mmm", "spin": "none, so any magnetic order is left out", "terminating_element": null, "segregated_element": null, "method": "Periodic cells of alternating semiconductor and contact, each with two interfaces and its own orientation of the contact, which takes the strain. The learned potential PET-MAD chose each cell's endings and arrangement. Our DFT code then relaxed all but the semiconductor's middle in r²SCAN (PAW, 480 eV). A barrier joins r²SCAN's Fermi level to the bulk's HSE06 band edges through the electrostatic potential in that middle, with spin–orbit coupling in the valence edge. It and the interface energy are means of the cell's two interfaces. The interface energy is against the bulk semiconductor and the strained contact, whose strain energy is the learned potential's, at the chemical potentials given, which are in the middle of any range that is left free, and against the pure element for any added atoms. That with no reservoir has each cell at the potentials that favour it least, of those that the two crystals allow with the difference between the two mixed elements held as given. A relaxation has settled once its forces are under 0.12 eV/Å and the next step promises under 0.03 eV, or once they are under 0.35 eV/Å and two steps have gained under 0.03 eV.", "check_against_measurements": {"summary": "The calculated electron barriers were compared with 84 published values, for cleanly laid metals and a few silicides on 16 semiconductors, and their difference between two semiconductors under one contact was 0.42 eV off (root mean square), or 0.38 eV without two partly finished cases. Diamond, SiC, GaN and ZnO were then set aside, as their barriers had been 0.6 to 1.2 eV off in separate checks of changing the contact, and on the other eleven it was 0.30 eV off, against 0.58 eV for predicting none, with barriers that were 0.16 eV too low on average, and nearly 0.4 eV on ZnS, ZnTe and CdTe. The difference between two contacts on one III–V crystal was worse than predicting none, and so was that between two nitrides or other such compounds on Si or Ge. On Ge, counting a later comparison, six of the seven contacts that were calculated under 0.35 eV measure 0.49 to 0.60. The ordered alloys, InAs, GaSb, AlSb, AlP, BP, BAs, BeTe, CdSe, the polar faces of CdS, compound contacts on any of these but Si and Ge, hole barriers, interface energies and the effect of changing the face are unchecked.", "properties": {"electron barrier": {"bar": "missed, with an error in a change of 0.42 eV, against a bar of 0.40 and 1.50 for predicting no change, once two partly finished cases are counted", "least_change_taken_as_resolved": "0.45 eV"}}, "failed": {"a barrier's change between two contacts on one III–V crystal": "an error in a change of 0.22 eV, against a bar of 0.40 and 0.17 for predicting no change", "a barrier's change between two nitrides or other such compounds on Si or Ge": "an error in a change of 0.36 eV, against a bar of 0.40 and 0.26 for predicting no change"}}, "notes": ["every interface is clean and at 0 K; the search lets the outer 3 to 4 Å of each crystal mix, which for a reactive metal can take up most or all of the contact, as that may be only 11 Å thick", "the search is short and can miss the lowest arrangement, and the barriers have no image lowering or band bending", "the k-mesh is shifted to leave out the zone's centre, so states at a band's very edge aren't sampled; a negative barrier means that the Fermi level lies in the band, and its size is rough", "VASP supplied the band edges' small steps from the k-mesh to the true extrema, and the spin–orbit shift", "the two mixed elements' chemical potentials differ as the energies of formation of AlSb and GaSb do, or as nearly as the contact allows", "AlGaSb₂ is an ordered crystal, which stands for the alloy with equal parts", "a parent compound's calculated gap is 0.2 to 0.4 eV too narrow, so this crystal's is probably narrower than the real alloy's"], "electron_barrier_eV": 0.24, "hole_barrier_eV": 0.61, "hse06_band_gap_eV": 0.85, "interface_energy_J_per_m2": 1.6, "interface_energy_with_no_reservoir_J_per_m2": 1.92, "values_are": "means over the cells", "cells_without_a_result": 0, "barrier_standard_error_eV": 0.1, "barrier_standard_error_is": "from the 0.14 eV by which such a contact's cells usually scatter", "chemical_potentials_against_the_elements_eV": {"Al": -0.3, "Ga": -0.23, "Sb": -0.23, "Mo": -0.71, "Si": -0.35}, "cells": [{"contact_face": "(001)", "contact_strains_percent": [2.1, -3.9], "area_angstrom2": 80.4, "formula": "Al24Ga19Mo32Sb39Si48", "electron_barrier_eV": 0.25, "hole_barrier_eV": 0.6, "interface_energy_J_per_m2": 1.51, "k_mesh": [4, 2, 1], "largest_force_eV_per_angstrom": 0.072, "relaxation_settled": true, "thickest_mixed_layer_angstrom": 0.0, "contact_atoms": 80, "contact_atoms_over_3.6_angstrom_from_the_semiconductors": 48, "structure_from_the_learned_potential": {"lattice_angstrom": [[0.0, 6.152, 0.0], [-13.075, 0.0, 0.0], [-0.52, 1.505, 41.871]], "species": ["Si", "Si", "Si", "Si", "Si", "Si", "Si", "Si", "Si", "Si", "Si", "Si", "Si", "Si", "Si", "Si", "Mo", "Mo", "Mo", "Mo", "Mo", "Mo", "Mo", "Mo", "Ga", "Al", "Al", "Al", "Al", "Sb", "Sb", "Sb", "Sb", "Sb", "Sb", "Ga", "Ga", "Ga", "Al", "Sb", "Al", "Al", "Sb", "Sb", "Sb", "Sb", "Sb", "Ga", "Ga", "Ga", "Sb", "Al", "Sb", "Al", "Sb", "Al", "Ga", "Sb", "Ga", "Sb", "Ga", "Sb", "Sb", "Al", "Sb", "Al", "Sb", "Al", "Ga", "Sb", "Ga", "Sb", "Ga", "Sb", "Sb", "Al", "Sb", "Al", "Sb", "Al", "Ga", "Sb", "Ga", "Sb", "Ga", "Sb", "Sb", "Sb", "Al", "Al", "Sb", "Al", "Ga", "Ga", "Ga", "Sb", "Sb", "Sb", "Sb", "Sb", "Sb", "Al", "Al", "Al", "Al", "Al", "Mo", "Mo", "Mo", "Mo", "Mo", "Mo", "Mo", "Mo", "Si", "Si", "Si", "Si", "Si", "Si", "Si", "Si", "Si", "Si", "Si", "Si", "Si", "Si", "Si", "Si", "Mo", "Mo", "Mo", "Mo", "Mo", "Mo", "Mo", "Mo", "Si", "Si", "Si", "Si", "Si", "Si", "Si", "Si", "Si", "Si", "Si", "Si", "Si", "Si", "Si", "Si", "Mo", "Mo", "Mo", "Mo", "Mo", "Mo", "Mo", "Mo"], "cartesian_positions_angstrom": [[-3.806, 0.594, -18.767], [-0.538, 0.594, -18.767], [-3.806, 3.662, -18.764], [-0.539, 3.662, -18.764], [-10.349, 0.594, -18.753], [-7.069, 0.595, -18.753], [-10.348, 3.665, -18.749], [-7.07, 3.665, -18.749], [-8.71, 5.206, -17.433], [-11.991, 5.201, -17.424], [-5.43, 5.201, -17.424], [-2.172, 5.201, -17.421], [-8.71, 2.133, -17.411], [-2.172, 2.13, -17.404], [-11.977, 2.136, -17.398], [-5.442, 2.135, -17.396], [-3.823, 0.594, -16.227], [-0.523, 0.594, -16.226], [-10.354, 0.551, -16.211], [-7.07, 0.552, -16.211], [-0.53, 3.659, -16.199], [-3.817, 3.658, -16.2], [-10.348, 3.706, -16.194], [-7.073, 3.706, -16.192], [-8.712, 2.105, -14.798], [-2.172, 5.234, -14.8], [-5.466, 2.116, -14.664], [-11.953, 2.118, -14.662], [-2.172, 2.129, -14.64], [-8.71, 5.211, -14.384], [-5.241, 5.184, -14.347], [-12.175, 5.188, -14.346], [-10.958, 1.744, -12.034], [-6.465, 1.744, -12.034], [-2.173, 1.365, -12.036], [-8.713, 0.243, -11.937], [-12.942, 6.144, -11.826], [-4.483, 6.144, -11.827], [-2.177, 2.983, -9.88], [-8.714, 4.71, -9.847], [-10.866, 3.135, -9.78], [-6.563, 3.134, -9.781], [-0.014, 4.549, -9.748], [-4.339, 4.549, -9.748], [-10.884, 1.545, -7.639], [-6.543, 1.546, -7.639], [-2.176, 1.545, -7.637], [-8.714, 6.162, -7.614], [-0.004, 6.164, -7.612], [-4.351, 6.164, -7.612], [-8.716, 4.62, -5.448], [-10.896, 3.076, -5.448], [-4.358, 4.62, -5.448], [-6.537, 3.076, -5.448], [0.0, 4.62, -5.448], [-2.179, 3.076, -5.448], [-8.716, 0.0, -3.269], [-10.896, 1.532, -3.269], [-4.358, 0.0, -3.269], [-6.537, 1.532, -3.269], [0.0, 0.0, -3.269], [-2.179, 1.532, -3.269], [-8.716, 4.62, -1.09], [-10.896, 3.076, -1.09], [-4.358, 4.62, -1.09], [-6.537, 3.076, -1.09], [0.0, 4.62, -1.09], [-2.179, 3.076, -1.09], [-8.716, 0.0, 1.09], [-10.896, 1.532, 1.09], [-4.358, 0.0, 1.09], [-6.537, 1.532, 1.09], [0.0, 0.0, 1.09], [-2.179, 1.532, 1.09], [-8.716, 4.62, 3.269], [-10.896, 3.076, 3.269], [-4.358, 4.62, 3.269], [-6.537, 3.076, 3.269], [0.0, 4.62, 3.269], [-2.179, 3.076, 3.269], [-8.716, 0.0, 5.448], [-10.896, 1.532, 5.448], [-4.358, 0.0, 5.448], [-6.537, 1.532, 5.448], [0.0, 0.0, 5.448], [-2.179, 1.532, 5.448], [-8.728, 4.538, 7.581], [-13.06, 4.539, 7.582], [-6.514, 3.111, 7.594], [-2.199, 3.109, 7.595], [-4.355, 4.677, 7.657], [-10.893, 2.972, 7.694], [-8.575, 6.144, 9.651], [-0.134, 6.15, 9.651], [-4.35, 0.198, 9.747], [-6.57, 1.729, 9.859], [-10.888, 1.357, 9.856], [-2.136, 1.741, 9.87], [-7.787, 5.15, 12.162], [-0.869, 5.153, 12.166], [-4.328, 5.161, 12.195], [-10.862, 2.096, 12.464], [-7.544, 2.084, 12.491], [-1.111, 2.084, 12.499], [-4.321, 2.074, 12.627], [-10.858, 5.198, 12.628], [-5.964, 3.677, 14.018], [-2.687, 3.679, 14.018], [-12.509, 3.626, 14.023], [-9.218, 3.625, 14.025], [-5.967, 0.511, 14.027], [-2.684, 0.51, 14.028], [-9.213, 0.562, 14.048], [-12.512, 0.562, 14.05], [-7.589, 2.1, 15.222], [-10.862, 2.097, 15.226], [-1.061, 2.1, 15.223], [-4.326, 2.099, 15.227], [-10.862, 5.167, 15.244], [-7.608, 5.168, 15.25], [-1.041, 5.168, 15.252], [-4.326, 5.172, 15.264], [-5.965, 3.63, 16.577], [-2.686, 3.63, 16.576], [-5.965, 0.562, 16.578], [-2.686, 0.562, 16.578], [-9.229, 3.628, 16.587], [-12.494, 3.629, 16.587], [-9.23, 0.561, 16.59], [-12.494, 0.562, 16.59], [-10.862, 2.097, 17.911], [-7.593, 2.097, 17.903], [-4.326, 2.096, 17.892], [-1.058, 2.097, 17.901], [-10.862, 5.17, 17.902], [-7.595, 5.171, 17.904], [-4.326, 5.172, 17.895], [-1.056, 5.171, 17.903], [-9.227, 3.634, 19.186], [-5.96, 3.634, 19.181], [-2.692, 3.634, 19.18], [-12.497, 3.634, 19.185], [-9.227, 0.557, 19.186], [-5.959, 0.557, 19.181], [-2.692, 0.557, 19.18], [-12.497, 0.557, 19.185], [-10.862, 2.096, 20.515], [-7.595, 2.096, 20.514], [-4.327, 2.096, 20.509], [-1.057, 2.096, 20.51], [-10.862, 5.172, 20.516], [-7.595, 5.172, 20.515], [-4.326, 5.172, 20.509], [-1.057, 5.172, 20.51], [-12.498, 0.557, 21.791], [-9.229, 0.558, 21.801], [-5.961, 0.557, 21.789], [-2.693, 0.557, 21.791], [-12.497, 3.635, 21.794], [-9.229, 3.635, 21.801], [-5.962, 3.635, 21.792], [-2.693, 3.634, 21.783]]}, "structure_relaxed_in_r2scan": {"lattice_angstrom": [[0.0, 6.152, 0.0], [-13.075, 0.0, 0.0], [-0.52, 1.511, 41.902]], "species": ["Si", "Si", "Si", "Si", "Si", "Si", "Si", "Si", "Si", "Si", "Si", "Si", "Si", "Si", "Si", "Si", "Mo", "Mo", "Mo", "Mo", "Mo", "Mo", "Mo", "Mo", "Ga", "Al", "Al", "Al", "Al", "Sb", "Sb", "Sb", "Sb", "Sb", "Sb", "Ga", "Ga", "Ga", "Al", "Sb", "Al", "Al", "Sb", "Sb", "Sb", "Sb", "Sb", "Ga", "Ga", "Ga", "Sb", "Al", "Sb", "Al", "Sb", "Al", "Ga", "Sb", "Ga", "Sb", "Ga", "Sb", "Sb", "Al", "Sb", "Al", "Sb", "Al", "Ga", "Sb", "Ga", "Sb", "Ga", "Sb", "Sb", "Al", "Sb", "Al", "Sb", "Al", "Ga", "Sb", "Ga", "Sb", "Ga", "Sb", "Sb", "Sb", "Al", "Al", "Sb", "Al", "Ga", "Ga", "Ga", "Sb", "Sb", "Sb", "Sb", "Sb", "Sb", "Al", "Al", "Al", "Al", "Al", "Mo", "Mo", "Mo", "Mo", "Mo", "Mo", "Mo", "Mo", "Si", "Si", "Si", "Si", "Si", "Si", "Si", "Si", "Si", "Si", "Si", "Si", "Si", "Si", "Si", "Si", "Mo", "Mo", "Mo", "Mo", "Mo", "Mo", "Mo", "Mo", "Si", "Si", "Si", "Si", "Si", "Si", "Si", "Si", "Si", "Si", "Si", "Si", "Si", "Si", "Si", "Si", "Mo", "Mo", "Mo", "Mo", "Mo", "Mo", "Mo", "Mo"], "cartesian_positions_angstrom": [[-3.81, 0.588, -18.777], [-0.536, 0.587, -18.776], [-3.809, 3.655, -18.778], [-0.537, 3.655, -18.778], [-10.354, 0.59, -18.77], [-7.067, 0.59, -18.77], [-10.353, 3.665, -18.767], [-7.068, 3.665, -18.768], [-8.71, 5.206, -17.466], [-11.995, 5.197, -17.447], [-5.424, 5.198, -17.449], [-2.173, 5.197, -17.438], [-8.71, 2.128, -17.437], [-2.174, 2.115, -17.422], [-11.974, 2.125, -17.413], [-5.447, 2.125, -17.414], [-3.839, 0.598, -16.213], [-0.507, 0.597, -16.211], [-10.364, 0.538, -16.201], [-7.056, 0.538, -16.2], [-0.52, 3.628, -16.209], [-3.828, 3.628, -16.208], [-10.367, 3.735, -16.169], [-7.052, 3.737, -16.171], [-8.708, 2.132, -14.865], [-2.173, 5.191, -14.87], [-5.484, 2.125, -14.663], [-11.939, 2.125, -14.662], [-2.174, 2.134, -14.656], [-8.711, 5.21, -14.427], [-5.132, 5.137, -14.286], [-12.291, 5.135, -14.285], [-10.975, 1.73, -12.054], [-6.451, 1.732, -12.054], [-2.176, 1.431, -12.028], [-8.712, 0.212, -11.962], [-12.975, 6.163, -11.803], [-4.452, 6.163, -11.804], [-2.177, 3.0, -9.844], [-8.714, 4.709, -9.838], [-10.873, 3.128, -9.797], [-6.555, 3.128, -9.796], [-0.016, 4.562, -9.736], [-4.338, 4.563, -9.736], [-10.883, 1.542, -7.639], [-6.547, 1.542, -7.638], [-2.178, 1.529, -7.622], [-8.715, 6.163, -7.612], [0.001, 6.165, -7.609], [-4.356, 6.166, -7.609], [-8.716, 4.62, -5.448], [-10.896, 3.076, -5.448], [-4.358, 4.62, -5.448], [-6.537, 3.076, -5.448], [0.0, 4.62, -5.448], [-2.179, 3.076, -5.448], [-8.716, 0.0, -3.269], [-10.896, 1.532, -3.269], [-4.358, 0.0, -3.269], [-6.537, 1.532, -3.269], [0.0, 0.0, -3.269], [-2.179, 1.532, -3.269], [-8.716, 4.62, -1.09], [-10.896, 3.076, -1.09], [-4.358, 4.62, -1.09], [-6.537, 3.076, -1.09], [0.0, 4.62, -1.09], [-2.179, 3.076, -1.09], [-8.716, 0.0, 1.09], [-10.896, 1.532, 1.09], [-4.358, 0.0, 1.09], [-6.537, 1.532, 1.09], [0.0, 0.0, 1.09], [-2.179, 1.532, 1.09], [-8.716, 4.62, 3.269], [-10.896, 3.076, 3.269], [-4.358, 4.62, 3.269], [-6.537, 3.076, 3.269], [0.0, 4.62, 3.269], [-2.179, 3.076, 3.269], [-8.716, 0.0, 5.448], [-10.896, 1.532, 5.448], [-4.358, 0.0, 5.448], [-6.537, 1.532, 5.448], [0.0, 0.0, 5.448], [-2.179, 1.532, 5.448], [-8.729, 4.548, 7.57], [-13.054, 4.551, 7.572], [-6.515, 3.108, 7.608], [-2.191, 3.108, 7.609], [-4.353, 4.683, 7.653], [-10.892, 2.987, 7.677], [-8.602, 6.142, 9.642], [-0.1, 6.146, 9.644], [-4.349, 0.173, 9.773], [-6.596, 1.708, 9.861], [-10.886, 1.405, 9.855], [-2.106, 1.715, 9.868], [-7.897, 5.119, 12.118], [-0.769, 5.123, 12.126], [-4.33, 5.179, 12.229], [-10.865, 2.113, 12.477], [-7.495, 2.105, 12.485], [-1.169, 2.105, 12.488], [-4.325, 2.099, 12.689], [-10.864, 5.168, 12.699], [-5.982, 3.725, 13.998], [-2.675, 3.726, 14.002], [-12.528, 3.6, 14.027], [-9.204, 3.599, 14.03], [-5.985, 0.49, 14.023], [-2.67, 0.488, 14.023], [-9.194, 0.579, 14.034], [-12.535, 0.58, 14.035], [-7.576, 2.099, 15.237], [-10.865, 2.093, 15.242], [-1.08, 2.1, 15.238], [-4.33, 2.098, 15.242], [-10.865, 5.173, 15.259], [-7.611, 5.17, 15.28], [-1.043, 5.17, 15.281], [-4.328, 5.179, 15.305], [-5.968, 3.635, 16.59], [-2.688, 3.635, 16.59], [-5.968, 0.564, 16.592], [-2.687, 0.564, 16.592], [-9.228, 3.627, 16.601], [-12.502, 3.627, 16.601], [-9.226, 0.563, 16.599], [-12.504, 0.563, 16.599], [-10.864, 2.096, 17.909], [-7.594, 2.098, 17.899], [-4.328, 2.1, 17.902], [-1.061, 2.098, 17.897], [-10.864, 5.171, 17.9], [-7.597, 5.172, 17.907], [-4.328, 5.173, 17.889], [-1.059, 5.172, 17.905], [-9.23, 3.634, 19.192], [-5.965, 3.635, 19.186], [-2.69, 3.634, 19.187], [-12.498, 3.634, 19.188], [-9.23, 0.56, 19.185], [-5.964, 0.559, 19.185], [-2.69, 0.558, 19.184], [-12.5, 0.559, 19.187], [-10.866, 2.097, 20.538], [-7.594, 2.097, 20.539], [-4.325, 2.097, 20.532], [-1.061, 2.097, 20.536], [-10.865, 5.174, 20.539], [-7.595, 5.174, 20.539], [-4.325, 5.172, 20.539], [-1.06, 5.172, 20.537], [-12.498, 0.557, 21.821], [-9.23, 0.559, 21.845], [-5.961, 0.558, 21.819], [-2.694, 0.556, 21.824], [-12.495, 3.636, 21.831], [-9.23, 3.639, 21.822], [-5.965, 3.636, 21.829], [-2.693, 3.632, 21.814]]}}, {"contact_face": "(101)", "contact_strains_percent": [2.7, -3.5], "area_angstrom2": 107.2, "formula": "Al28Ga24Mo40Sb52Si80", "electron_barrier_eV": 0.23, "hole_barrier_eV": 0.62, "interface_energy_J_per_m2": 1.68, "rough_electron_barriers_at_the_semiconductors_upper_and_lower_faces_from_the_field_in_its_middle_eV": [0.3, 0.15], "k_mesh": [4, 2, 1], "largest_force_eV_per_angstrom": 0.06, "relaxation_settled": true, "thickest_mixed_layer_angstrom": 0.0, "contact_atoms": 120, "contact_atoms_over_3.6_angstrom_from_the_semiconductors": 84, "structure_from_the_learned_potential": {"lattice_angstrom": [[8.716, 0.0, 0.0], [0.0, 12.304, 0.0], [-2.687, -4.607, 43.192]], "species": ["Si", "Si", "Si", "Si", "Si", "Si", "Si", "Si", "Si", "Si", "Si", "Si", "Si", "Si", "Si", "Si", "Mo", "Mo", "Mo", "Mo", "Mo", "Mo", "Mo", "Mo", "Si", "Si", "Si", "Si", "Si", "Si", "Si", "Si", "Al", "Al", "Al", "Al", "Sb", "Sb", "Sb", "Sb", "Sb", "Sb", "Ga", "Ga", "Sb", "Sb", "Ga", "Ga", "Al", "Al", "Sb", "Sb", "Al", "Al", "Sb", "Sb", "Sb", "Sb", "Sb", "Sb", "Ga", "Ga", "Ga", "Ga", "Sb", "Al", "Sb", "Al", "Sb", "Al", "Sb", "Al", "Ga", "Sb", "Ga", "Sb", "Ga", "Sb", "Ga", "Sb", "Sb", "Al", "Sb", "Al", "Sb", "Al", "Sb", "Al", "Ga", "Sb", "Ga", "Sb", "Ga", "Sb", "Ga", "Sb", "Sb", "Al", "Sb", "Al", "Sb", "Al", "Sb", "Al", "Ga", "Sb", "Ga", "Sb", "Ga", "Sb", "Ga", "Sb", "Sb", "Sb", "Sb", "Sb", "Al", "Al", "Al", "Al", "Ga", "Ga", "Ga", "Ga", "Sb", "Sb", "Sb", "Sb", "Sb", "Sb", "Sb", "Sb", "Al", "Al", "Al", "Al", "Si", "Si", "Si", "Si", "Si", "Si", "Si", "Si", "Mo", "Mo", "Mo", "Mo", "Mo", "Mo", "Mo", "Mo", "Si", "Si", "Si", "Si", "Si", "Si", "Si", "Si", "Si", "Si", "Si", "Si", "Si", "Si", "Si", "Si", "Mo", "Mo", "Mo", "Mo", "Mo", "Mo", "Mo", "Mo", "Si", "Si", "Si", "Si", "Si", "Si", "Si", "Si", "Si", "Si", "Si", "Si", "Si", "Si", "Si", "Si", "Mo", "Mo", "Mo", "Mo", "Mo", "Mo", "Mo", "Mo", "Si", "Si", "Si", "Si", "Si", "Si", "Si", "Si", "Si", "Si", "Si", "Si", "Si", "Si", "Si", "Si", "Mo", "Mo", "Mo", "Mo", "Mo", "Mo", "Mo", "Mo"], "cartesian_positions_angstrom": [[3.596, 0.396, -18.805], [7.954, 0.396, -18.805], [6.862, 9.624, -18.767], [2.504, 9.624, -18.767], [4.681, 3.493, -18.753], [0.322, 3.493, -18.753], [5.759, 6.53, -18.734], [1.401, 6.53, -18.734], [6.861, 2.578, -17.861], [2.502, 2.578, -17.861], [1.415, 11.872, -17.826], [5.773, 11.872, -17.826], [0.307, 8.748, -17.803], [4.665, 8.748, -17.803], [3.559, 5.675, -17.735], [7.918, 5.675, -17.735], [3.594, 10.977, -16.881], [7.952, 10.977, -16.881], [4.7, 1.728, -16.883], [0.342, 1.728, -16.883], [6.836, 7.866, -16.834], [2.478, 7.866, -16.834], [5.74, 4.763, -16.813], [1.382, 4.763, -16.813], [1.49, 10.072, -16.029], [5.849, 10.072, -16.028], [2.572, 0.794, -15.985], [6.93, 0.794, -15.985], [3.571, 3.79, -15.889], [7.929, 3.79, -15.889], [0.344, 6.969, -15.843], [4.702, 6.969, -15.843], [5.885, 2.746, -14.701], [1.527, 2.746, -14.701], [6.932, 8.412, -14.307], [2.572, 8.412, -14.307], [4.283, 10.47, -14.053], [8.642, 10.47, -14.053], [0.354, 5.045, -13.966], [4.712, 5.046, -13.966], [2.199, 1.619, -12.254], [6.558, 1.618, -12.253], [4.397, 0.061, -12.124], [0.039, 0.061, -12.124], [6.535, 7.684, -11.798], [2.177, 7.684, -11.798], [4.354, 6.224, -11.603], [8.712, 6.224, -11.602], [2.169, 2.968, -9.903], [6.527, 2.968, -9.902], [0.016, 10.893, -9.851], [4.375, 10.893, -9.851], [6.558, 9.379, -9.757], [2.199, 9.379, -9.757], [4.352, 4.48, -9.686], [8.711, 4.48, -9.686], [2.179, 7.717, -7.655], [6.537, 7.717, -7.654], [6.544, 1.539, -7.645], [2.185, 1.539, -7.645], [4.364, 12.327, -7.608], [8.723, 12.327, -7.608], [8.714, 6.165, -7.597], [4.356, 6.165, -7.597], [8.716, 10.772, -5.448], [6.537, 9.228, -5.448], [8.716, 4.62, -5.448], [6.537, 3.076, -5.448], [4.358, 10.772, -5.448], [2.179, 9.228, -5.448], [4.358, 4.62, -5.448], [2.179, 3.076, -5.448], [8.716, 0.0, -3.269], [6.537, 7.684, -3.269], [8.716, 6.152, -3.269], [6.537, 1.532, -3.269], [4.358, 0.0, -3.269], [2.179, 7.684, -3.269], [4.358, 6.152, -3.269], [2.179, 1.532, -3.269], [8.716, 10.772, -1.09], [6.537, 9.228, -1.09], [8.716, 4.62, -1.09], [6.537, 3.076, -1.09], [4.358, 10.772, -1.09], [2.179, 9.228, -1.09], [4.358, 4.62, -1.09], [2.179, 3.076, -1.09], [8.716, 0.0, 1.09], [6.537, 7.684, 1.09], [8.716, 6.152, 1.09], [6.537, 1.532, 1.09], [4.358, 0.0, 1.09], [2.179, 7.684, 1.09], [4.358, 6.152, 1.09], [2.179, 1.532, 1.09], [8.716, 10.772, 3.269], [6.537, 9.228, 3.269], [8.716, 4.62, 3.269], [6.537, 3.076, 3.269], [4.358, 10.772, 3.269], [2.179, 9.228, 3.269], [4.358, 4.62, 3.269], [2.179, 3.076, 3.269], [8.716, 0.0, 5.448], [6.537, 7.684, 5.448], [8.716, 6.152, 5.448], [6.537, 1.532, 5.448], [4.358, 0.0, 5.448], [2.179, 7.684, 5.448], [4.358, 6.152, 5.448], [2.179, 1.532, 5.448], [4.372, 10.735, 7.564], [0.013, 10.734, 7.564], [8.712, 4.574, 7.617], [4.354, 4.574, 7.617], [2.198, 9.212, 7.629], [6.556, 9.211, 7.629], [2.171, 3.035, 7.677], [6.529, 3.035, 7.677], [4.216, 12.295, 9.689], [8.575, 12.295, 9.689], [0.094, 6.216, 9.697], [4.454, 6.216, 9.697], [2.256, 7.703, 9.812], [6.614, 7.705, 9.814], [2.055, 1.578, 9.968], [6.414, 1.578, 9.968], [8.482, 10.481, 11.675], [4.121, 10.481, 11.675], [0.192, 4.644, 11.828], [4.55, 4.644, 11.828], [3.951, 2.068, 11.986], [8.309, 2.068, 11.986], [1.942, 8.895, 12.228], [6.3, 8.901, 12.23], [7.343, 5.534, 13.637], [2.985, 5.534, 13.637], [5.264, 11.724, 13.661], [0.906, 11.725, 13.661], [1.976, 2.439, 13.694], [6.334, 2.439, 13.694], [8.524, 8.476, 13.746], [4.165, 8.477, 13.746], [7.465, 10.733, 14.514], [3.107, 10.734, 14.515], [4.2, 1.517, 14.572], [8.558, 1.517, 14.572], [2.011, 7.671, 14.574], [6.37, 7.671, 14.574], [0.92, 4.584, 14.601], [5.278, 4.584, 14.601], [0.94, 9.883, 15.498], [5.298, 9.883, 15.499], [3.104, 3.721, 15.523], [7.463, 3.721, 15.523], [6.395, 0.648, 15.53], [2.037, 0.648, 15.53], [8.547, 6.738, 15.543], [4.188, 6.738, 15.543], [7.461, 8.998, 16.462], [3.103, 8.998, 16.462], [8.546, 12.054, 16.47], [4.188, 12.054, 16.47], [5.278, 2.826, 16.494], [0.92, 2.826, 16.494], [2.003, 5.906, 16.507], [6.361, 5.906, 16.507], [2.01, 11.178, 17.495], [6.368, 11.178, 17.495], [3.101, 1.943, 17.512], [7.459, 1.943, 17.512], [4.187, 5.018, 17.513], [8.545, 5.018, 17.513], [5.282, 8.102, 17.496], [0.924, 8.102, 17.496], [4.193, 10.292, 18.474], [8.551, 10.292, 18.474], [5.283, 1.059, 18.483], [0.925, 1.059, 18.483], [6.372, 4.129, 18.491], [2.014, 4.129, 18.491], [7.464, 7.218, 18.479], [3.105, 7.218, 18.479], [6.359, 9.43, 19.453], [2.001, 9.43, 19.453], [7.449, 0.199, 19.461], [3.09, 0.199, 19.461], [8.537, 3.269, 19.474], [4.179, 3.269, 19.474], [0.911, 6.35, 19.46], [5.269, 6.35, 19.46], [0.911, 11.617, 20.45], [5.269, 11.617, 20.45], [1.998, 2.382, 20.464], [6.356, 2.382, 20.464], [3.088, 5.458, 20.456], [7.446, 5.458, 20.456], [4.18, 8.54, 20.443], [8.538, 8.54, 20.443], [3.092, 10.74, 21.442], [7.45, 10.74, 21.442], [4.178, 1.5, 21.46], [8.537, 1.5, 21.46], [5.268, 4.571, 21.456], [0.91, 4.571, 21.456], [6.358, 7.654, 21.435], [2.0, 7.654, 21.435], [5.26, 9.877, 22.414], [0.902, 9.877, 22.414], [6.343, 0.641, 22.443], [1.985, 0.641, 22.443], [7.431, 3.707, 22.443], [3.073, 3.707, 22.443], [8.522, 6.789, 22.418], [4.164, 6.789, 22.418], [8.525, 12.051, 23.411], [4.167, 12.051, 23.411], [0.894, 2.817, 23.422], [5.252, 2.817, 23.422], [1.989, 5.901, 23.402], [6.347, 5.901, 23.402], [3.082, 8.98, 23.376], [7.44, 8.98, 23.376]]}, "structure_relaxed_in_r2scan": {"lattice_angstrom": [[8.716, 0.0, 0.0], [0.0, 12.304, 0.0], [-2.654, -4.612, 43.219]], "species": ["Si", "Si", "Si", "Si", "Si", "Si", "Si", "Si", "Si", "Si", "Si", "Si", "Si", "Si", "Si", "Si", "Mo", "Mo", "Mo", "Mo", "Mo", "Mo", "Mo", "Mo", "Si", "Si", "Si", "Si", "Si", "Si", "Si", "Si", "Al", "Al", "Al", "Al", "Sb", "Sb", "Sb", "Sb", "Sb", "Sb", "Ga", "Ga", "Sb", "Sb", "Ga", "Ga", "Al", "Al", "Sb", "Sb", "Al", "Al", "Sb", "Sb", "Sb", "Sb", "Sb", "Sb", "Ga", "Ga", "Ga", "Ga", "Sb", "Al", "Sb", "Al", "Sb", "Al", "Sb", "Al", "Ga", "Sb", "Ga", "Sb", "Ga", "Sb", "Ga", "Sb", "Sb", "Al", "Sb", "Al", "Sb", "Al", "Sb", "Al", "Ga", "Sb", "Ga", "Sb", "Ga", "Sb", "Ga", "Sb", "Sb", "Al", "Sb", "Al", "Sb", "Al", "Sb", "Al", "Ga", "Sb", "Ga", "Sb", "Ga", "Sb", "Ga", "Sb", "Sb", "Sb", "Sb", "Sb", "Al", "Al", "Al", "Al", "Ga", "Ga", "Ga", "Ga", "Sb", "Sb", "Sb", "Sb", "Sb", "Sb", "Sb", "Sb", "Al", "Al", "Al", "Al", "Si", "Si", "Si", "Si", "Si", "Si", "Si", "Si", "Mo", "Mo", "Mo", "Mo", "Mo", "Mo", "Mo", "Mo", "Si", "Si", "Si", "Si", "Si", "Si", "Si", "Si", "Si", "Si", "Si", "Si", "Si", "Si", "Si", "Si", "Mo", "Mo", "Mo", "Mo", "Mo", "Mo", "Mo", "Mo", "Si", "Si", "Si", "Si", "Si", "Si", "Si", "Si", "Si", "Si", "Si", "Si", "Si", "Si", "Si", "Si", "Mo", "Mo", "Mo", "Mo", "Mo", "Mo", "Mo", "Mo", "Si", "Si", "Si", "Si", "Si", "Si", "Si", "Si", "Si", "Si", "Si", "Si", "Si", "Si", "Si", "Si", "Mo", "Mo", "Mo", "Mo", "Mo", "Mo", "Mo", "Mo"], "cartesian_positions_angstrom": [[3.58, 0.383, -18.807], [7.939, 0.383, -18.807], [6.845, 9.606, -18.76], [2.487, 9.606, -18.76], [4.678, 3.491, -18.758], [0.319, 3.491, -18.758], [5.749, 6.517, -18.736], [1.39, 6.517, -18.736], [6.852, 2.58, -17.891], [2.494, 2.58, -17.891], [1.391, 11.843, -17.854], [5.75, 11.843, -17.854], [0.294, 8.737, -17.806], [4.652, 8.737, -17.806], [3.56, 5.66, -17.742], [7.918, 5.66, -17.742], [3.602, 10.963, -16.859], [7.96, 10.963, -16.859], [4.711, 1.711, -16.882], [0.353, 1.711, -16.882], [6.834, 7.866, -16.823], [2.476, 7.866, -16.823], [5.751, 4.746, -16.802], [1.393, 4.746, -16.802], [1.491, 10.082, -16.059], [5.85, 10.082, -16.059], [2.565, 0.783, -16.058], [6.924, 0.783, -16.058], [3.582, 3.751, -15.913], [7.94, 3.751, -15.913], [0.344, 6.957, -15.875], [4.702, 6.957, -15.875], [5.93, 2.785, -14.696], [1.572, 2.785, -14.696], [6.887, 8.516, -14.315], [2.529, 8.516, -14.315], [4.348, 10.469, -14.017], [8.706, 10.469, -14.017], [0.316, 5.047, -13.988], [4.675, 5.047, -13.988], [2.192, 1.628, -12.24], [6.55, 1.628, -12.24], [4.397, 0.071, -12.117], [0.039, 0.071, -12.117], [6.525, 7.673, -11.83], [2.167, 7.673, -11.83], [4.344, 6.225, -11.603], [8.702, 6.225, -11.603], [2.177, 2.969, -9.889], [6.536, 2.969, -9.889], [0.016, 10.887, -9.857], [4.374, 10.887, -9.857], [6.559, 9.356, -9.777], [2.2, 9.356, -9.777], [4.358, 4.486, -9.684], [8.716, 4.486, -9.684], [2.179, 7.709, -7.651], [6.537, 7.709, -7.651], [6.545, 1.522, -7.635], [2.186, 1.522, -7.635], [4.366, 12.313, -7.615], [8.724, 12.313, -7.615], [8.715, 6.163, -7.604], [4.357, 6.163, -7.604], [8.716, 10.772, -5.448], [6.537, 9.228, -5.448], [8.716, 4.62, -5.448], [6.537, 3.076, -5.448], [4.358, 10.772, -5.448], [2.179, 9.228, -5.448], [4.358, 4.62, -5.448], [2.179, 3.076, -5.448], [8.716, 0.0, -3.269], [6.537, 7.684, -3.269], [8.716, 6.152, -3.269], [6.537, 1.532, -3.269], [4.358, 0.0, -3.269], [2.179, 7.684, -3.269], [4.358, 6.152, -3.269], [2.179, 1.532, -3.269], [8.716, 10.772, -1.09], [6.537, 9.228, -1.09], [8.716, 4.62, -1.09], [6.537, 3.076, -1.09], [4.358, 10.772, -1.09], [2.179, 9.228, -1.09], [4.358, 4.62, -1.09], [2.179, 3.076, -1.09], [8.716, 0.0, 1.09], [6.537, 7.684, 1.09], [8.716, 6.152, 1.09], [6.537, 1.532, 1.09], [4.358, 0.0, 1.09], [2.179, 7.684, 1.09], [4.358, 6.152, 1.09], [2.179, 1.532, 1.09], [8.716, 10.772, 3.269], [6.537, 9.228, 3.269], [8.716, 4.62, 3.269], [6.537, 3.076, 3.269], [4.358, 10.772, 3.269], [2.179, 9.228, 3.269], [4.358, 4.62, 3.269], [2.179, 3.076, 3.269], [8.716, 0.0, 5.448], [6.537, 7.684, 5.448], [8.716, 6.152, 5.448], [6.537, 1.532, 5.448], [4.358, 0.0, 5.448], [2.179, 7.684, 5.448], [4.358, 6.152, 5.448], [2.179, 1.532, 5.448], [4.418, 10.715, 7.534], [0.06, 10.715, 7.534], [8.742, 4.593, 7.612], [4.384, 4.593, 7.612], [2.234, 9.209, 7.625], [6.592, 9.209, 7.625], [2.212, 3.045, 7.678], [6.571, 3.045, 7.678], [4.374, 12.3, 9.628], [8.732, 12.301, 9.627], [0.016, 6.265, 9.662], [4.374, 6.265, 9.662], [2.183, 7.737, 9.821], [6.542, 7.738, 9.822], [2.226, 1.545, 9.931], [6.584, 1.545, 9.931], [8.477, 10.529, 11.685], [4.118, 10.529, 11.685], [0.147, 4.767, 11.827], [4.505, 4.767, 11.827], [3.857, 2.267, 12.069], [8.215, 2.267, 12.069], [1.919, 8.948, 12.241], [6.277, 8.949, 12.241], [7.288, 5.551, 13.623], [2.93, 5.551, 13.623], [5.21, 11.732, 13.727], [0.852, 11.732, 13.727], [1.898, 2.46, 13.705], [6.256, 2.461, 13.705], [8.483, 8.512, 13.783], [4.125, 8.512, 13.783], [7.431, 10.752, 14.544], [3.073, 10.752, 14.544], [4.148, 1.52, 14.615], [8.506, 1.52, 14.615], [1.972, 7.686, 14.581], [6.33, 7.686, 14.581], [0.884, 4.598, 14.612], [5.242, 4.598, 14.612], [0.913, 9.889, 15.533], [5.271, 9.889, 15.533], [3.075, 3.735, 15.527], [7.433, 3.735, 15.527], [6.36, 0.671, 15.561], [2.002, 0.671, 15.561], [8.52, 6.72, 15.536], [4.162, 6.72, 15.536], [7.434, 9.001, 16.476], [3.076, 9.001, 16.476], [8.518, 12.054, 16.492], [4.159, 12.054, 16.492], [5.252, 2.844, 16.5], [0.894, 2.844, 16.5], [1.978, 5.904, 16.514], [6.336, 5.904, 16.514], [1.993, 11.174, 17.515], [6.351, 11.174, 17.515], [3.083, 1.943, 17.534], [7.441, 1.943, 17.534], [4.171, 5.022, 17.53], [8.529, 5.022, 17.53], [5.264, 8.102, 17.508], [0.906, 8.102, 17.508], [4.183, 10.286, 18.498], [8.541, 10.286, 18.498], [5.274, 1.054, 18.502], [0.915, 1.054, 18.502], [6.363, 4.125, 18.509], [2.005, 4.125, 18.509], [7.454, 7.209, 18.493], [3.096, 7.209, 18.493], [6.35, 9.425, 19.46], [1.992, 9.425, 19.46], [7.441, 0.201, 19.472], [3.083, 0.201, 19.472], [8.53, 3.27, 19.481], [4.171, 3.27, 19.481], [0.901, 6.348, 19.47], [5.26, 6.348, 19.47], [0.912, 11.613, 20.476], [5.27, 11.613, 20.476], [1.999, 2.38, 20.489], [6.357, 2.38, 20.489], [3.087, 5.454, 20.482], [7.445, 5.454, 20.482], [4.178, 8.534, 20.469], [8.536, 8.534, 20.469], [3.099, 10.727, 21.464], [7.457, 10.727, 21.464], [4.188, 1.491, 21.481], [8.546, 1.491, 21.481], [5.273, 4.558, 21.481], [0.915, 4.558, 21.481], [6.363, 7.639, 21.458], [2.005, 7.639, 21.458], [5.267, 9.87, 22.424], [0.909, 9.87, 22.424], [6.356, 0.638, 22.45], [1.998, 0.638, 22.45], [7.438, 3.7, 22.459], [3.08, 3.7, 22.459], [8.525, 6.779, 22.433], [4.167, 6.779, 22.433], [8.548, 12.045, 23.442], [4.19, 12.045, 23.442], [0.908, 2.804, 23.461], [5.267, 2.804, 23.461], [1.998, 5.891, 23.437], [6.356, 5.891, 23.437], [3.094, 8.975, 23.412], [7.452, 8.975, 23.412]]}}], "notes_on_the_results": {"notes": ["the search could add or remove atoms at the chemical potentials given, as if from a reservoir, and the interface energy includes what that gained; had the two crystals been their only source, with pure elements left over or the alloy's proportions shifted, the same cells would give 1.92 J/m², or less if those elements reacted in turn"]}, "run_times": ["structure search with the learned potential PET-MAD, 7 runs (104 to 224 atoms): 525 to 1,568 s each on 16 vCPUs (AMD EPYC, Intel Xeon).", "r²SCAN relaxation in our DFT code (162 atoms): 306 s on 16 vCPUs (AMD EPYC).", "r²SCAN single point in our DFT code (162 atoms): 456 s on 16 vCPUs (AMD EPYC).", "r²SCAN relaxation in our DFT code (224 atoms): 390 s on 60 vCPUs (Intel Xeon).", "r²SCAN single point in our DFT code (224 atoms): 189 s on 60 vCPUs (AMD EPYC)."]}